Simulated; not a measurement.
{"formula": "NiTiTeO6", "space_group": "P-31c", "property": "lattice thermal conductivity", "of": {"temperature_K": 300}, "method": {"name": "the phonons' Boltzmann equation with three-phonon, four-phonon and isotope scattering but none by spins, and wave-like tunnelling between branches, on forces from r²SCAN+U", "program": "The DFT code, phono3py 4.13 and FourPhonon 1.3, with our own scripts for the force constants", "known_error": "In our test of r²SCAN near 300 K on 44 crystals that are bonded in three dimensions, it lay typically 13% above single crystals' measured values and 50% above polycrystals', and one in ten was off by a factor of 2. None of those was a metal or a magnet, or held hydrogen."}, "notes": ["The crystal is taken as perfectly ordered, and any mixing of its elements on one kind of site, as in a solid solution, would usually lower the conductivity, and greatly if their masses differ widely.", "The conductivity is a mean over directions, for the perfect lattice as it is at 0 K, whether or not that survives to this temperature.", "The force constants were fitted to the forces in 78 randomly displaced supercells, with Born charges found by perturbation theory with PBEsol+U, on the crystal as relaxed in that, with a U of 6.2 eV on Ni.", "The forces are those of the antiferromagnetic state that was calculated, at 0 K. Heat that the spins carry is left out, and so is their scattering of phonons. That scattering would lower the lattice's part, above all where the spins are disordered. In our test at 300 K, MnF₂, MnO and MnTe, and NiO and Fe₂O₃ with a U, came out at 0.7 to 1.4 times their measured conductivities, but Cr₂O₃ at 3.4 times.", "The strongest bonds set the cubic forces' share, which says little of a loosely held atom.", "The carriers' medians are weighted by the heat that each mode carries, and that of the free path needn't be the product of the other two. These medians follow whichever modes still carry the heat, so more scattering can raise them.", "Branches are counted from the lowest at each wavevector.", "The phonons' mesh has 405 wavevectors, and a listed mode's share of the heat is that of all its equivalent wavevectors together. The modes nearest Γ also stand for the longer waves that the mesh misses, so their shares, and those of the lowest frequencies, depend on the mesh.", "Tunnelling between branches is in the conductivity, and is left out of the shares of the heat and of the medians.", "The heat capacity and the diffusivity too are the vibrations' alone.", "Wavevectors q are in the reciprocal axes of the conventional cell.", "The values leave out spin–orbit coupling.", "The remaining notes are on the crystal's structure and ground state.", "In our tests on oxides of divalent Mn or Ni, the gap in r²SCAN with a U was mostly too narrow, by up to 1.8 eV.", "r²SCAN+U can choose the wrong magnetic order, or give one to a crystal that really has none."], "structure": {"cell": {"a": 5.072, "c": 8.847}, "sites": [["Ni", "2b", 0, 0, 0], ["Ti", "2c", "1/3", "2/3", 0.25], ["Te", "2d", "2/3", "1/3", 0.25], ["O", "12i", 0.0059, 0.3554, 0.6324]], "relaxed_in": "r²SCAN+U (U = 2.4 eV on Ni and 1.4 eV on Ti)", "starting_structure": "a calculated one from the Alexandria database"}, "values": {"conductivity_W_per_m_K": 7.7, "conductivity_by_axis_W_per_m_K": {"a": 8.2, "b": 8.2, "c": 6.7}, "isotopically_pure_conductivity_W_per_m_K": 7.8, "conductivity_in_100_nm_grains_W_per_m_K": 5.0, "conductivity_by_axis_within_one_100_nm_grain_W_per_m_K": {"a": 5.3, "b": 5.3, "c": 4.4}, "frequency_below_which_heat_is_carried_in_100_nm_grains_cm-1": {"50%": 96, "90%": 271}, "percent_of_heat_by_the_lowest_three_branches_in_100_nm_grains": 54, "lattice_thermal_diffusivity_mm2_per_s": 2.8, "isochoric_heat_capacity_MJ_per_m3_K": 2.75, "heat_carriers": {"median_free_path_nm": 42, "median_speed_km_per_s": 3.4, "median_lifetime_ps": 10.0, "percent_of_heat_capacity_that_carries_half_the_heat": 0.79}, "frequency_below_which_heat_is_carried_cm-1": {"50%": 72, "90%": 195}, "percent_of_heat_by_frequency_cm-1": {"0 to 50": 23, "50 to 100": 44, "100 to 150": 17, "150 to 200": 6, "200 to 250": 1, "250 to 300": 3, "over 300": 5}, "percent_of_heat_by_branch": {"1": 15, "2": 32, "3": 19, "4": 7, "5": 6, "6": 3, "7 to 54": 18}, "modes_that_carry_the_most_heat": [{"branch": 3, "at": "q = (1/9, 0, 0)", "equivalent_wavevectors": 6, "frequency_cm-1": 62, "speed_km_per_s": 7.2, "lifetime_ps": 24, "percent_of_heat": 9.4}, {"branch": 2, "at": "q = (1/9, 0, 1/5)", "equivalent_wavevectors": 12, "frequency_cm-1": 41, "speed_km_per_s": 3.6, "lifetime_ps": 44, "percent_of_heat": 7.6}, {"branch": 2, "at": "q = (1/9, 0, 0)", "equivalent_wavevectors": 6, "frequency_cm-1": 32, "speed_km_per_s": 3.6, "lifetime_ps": 67, "percent_of_heat": 7.0}, {"branch": 3, "at": "q = (1/9, 0, 1/5)", "equivalent_wavevectors": 12, "frequency_cm-1": 72, "speed_km_per_s": 6.3, "lifetime_ps": 8.0, "percent_of_heat": 4.2}, {"branch": 2, "at": "q = (1/9, 0, 2/5)", "equivalent_wavevectors": 12, "frequency_cm-1": 63, "speed_km_per_s": 3.4, "lifetime_ps": 31, "percent_of_heat": 3.8}, {"branch": 3, "at": "q = (0, 0, 1/5)", "equivalent_wavevectors": 2, "frequency_cm-1": 43, "speed_km_per_s": 5.5, "lifetime_ps": 38, "percent_of_heat": 2.9}, {"branch": 1, "at": "q = (1/9, 0, 1/5)", "equivalent_wavevectors": 12, "frequency_cm-1": 40, "speed_km_per_s": 3.5, "lifetime_ps": 18, "percent_of_heat": 2.8}, {"branch": 5, "at": "q = (1/9, 1/9, 1/5)", "equivalent_wavevectors": 6, "frequency_cm-1": 110, "speed_km_per_s": 6.0, "lifetime_ps": 10, "percent_of_heat": 1.9}], "heat_capacity_weighted_anharmonic_linewidth_percent_of_frequency": 1.8, "cubic_forces_at_classical_thermal_displacements_percent_of_harmonic": 13, "four_phonon_percent_of_heat_carrying_phonons_scattering": 5, "tunnelling_percent_of_conductivity": 4}, "ground_state": {"method": "r²SCAN+U", "program": "dft", "energy_above_hull_meV_per_atom": 56, "magnetic_order": "antiferromagnetic"}, "notes_on_the_results": {"notes": ["The conductivity would be 6% higher without four-phonon scattering, and 1% higher in the relaxation-time approximation.", "Our own correction for the longest sound waves, which phono3py's mesh samples poorly, gives 15% of the conductivity.", "The grains' walls are taken to scatter every phonon. The conductivity in grains includes 0.35 W/(m K) of tunnelling, which was calculated again with the walls' scattering added to the modes' widths. The values by axis within one grain include tunnelling.", "Tunnelling isn't calculated again for the mean values without four-phonon scattering and with one isotope of each element, but is held at 0.35 W/(m K).", "By the fitted force constants, the lowest optical mode at Γ is 92 cm⁻¹, moving the atoms mostly perpendicular to c, with 51% of its kinetic energy on Te, 31% on O and 19% on Ti; and the lowest mode of the waves that double the cell, at A, is 60 cm⁻¹, moving the atoms mostly perpendicular to c, with 42% of its kinetic energy on Te, 29% on O, 16% on Ti and 14% on Ni. A mode can be low because its atoms are heavy, so these shares needn't show which atom is held most loosely.", "A separate calculation of its harmonic spectrum, by frozen waves, found no imaginary mode at its own wavevectors."]}, "run_times": {"this_property": ["Drawing of randomly displaced supercells: 3 s on 4 vCPUs (Intel Xeon).", "r²SCAN+U single point, 25 runs (spin-polarised): from 26 s (54 atoms, 6 k-points) to 3.1 min (90 atoms, 4 k-points) on 4 vCPUs, summing to 30 min.", "r²SCAN+U single point, 4 runs (spin-polarised): from 3 s (72 atoms, 2×2×2 k-mesh) to 4 s (90 atoms, 4 k-points) on one H100 GPU, summing to 15 s.", "r²SCAN+U single point, 53 runs (spin-polarised): from 16 s (54 atoms, 6 k-points) to 84 s (90 atoms, 2×2×2 k-mesh) on 16 vCPUs, summing to 31 min.", "PBEsol+U single point, 2 runs (18 atoms, spin-polarised): 10 s (48 k-points) and 41 s (320 k-points) on 4 vCPUs (AMD EPYC).", "PBEsol+U relaxation (18 atoms, 48 k-points, spin-polarised, 5 steps): 10 s on 4 vCPUs (Intel Xeon 6975P-C).", "PBEsol+U single point with band energies, 2 runs (18 atoms, 320 k-points, spin-polarised): 28 s (bands at 72 k-points) and 59 s (bands at 42 k-points) on 4 vCPUs.", "PBEsol+U single point with band energies (18 atoms, 320 k-points, bands at 46 k-points, spin-polarised): 17 s on 16 vCPUs (AMD EPYC).", "PBEsol+U DFPT permittivity and Born charges with their ground state (18 atoms, 75 k-points, 144-point k-mesh for the field's response in a reduced basis, spin-polarised): 2.3 min on 16 vCPUs (AMD EPYC).", "phono3py and FourPhonon, phonon Boltzmann transport with three-phonon scattering and randomly sampled four-phonon processes, after a fit of force constants to given forces (18 atoms, 405 three-phonon q-points): 4.2 min on 16 vCPUs (AMD EPYC).", "Together these used 12 vCPU-hours and 15 s of an H100."]}}